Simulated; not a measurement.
{"formula": "CoRu7", "space_group": "P-6m2", "property": "dilute substitutional solute", "of": {"solute": "Al"}, "method": {"name": "r²SCAN supercell, relaxed in a fixed cell and corrected for its strain", "program": "dft", "known_error": "In pure non-magnetic metals, plain r²SCAN missed 22 measured heats of solution by 0.13 eV on average and up to 0.5, 32 changes of volume by 0.6 Å³ and up to 3.8, with transition metals' the worst, and 18 bindings with a vacancy by 0.07 eV and up to 0.2, and all three heats at saturation were 0.3 to 0.7 eV too high; no compound was checked; no magnet was checked in this functional."}, "notes": ["One atom of Al took the place of one of Ru or Co in an antiferromagnetic supercell of 64 atoms that repeats every 10.0 Å, and the atoms were relaxed in the fixed cell. Each of six unlike sites was calculated.", "No site between the atoms was calculated. Each relaxation kept its starting symmetry, so a lower form with less would have been missed. Zero-point motion and the entropy of vibrations are left out.", "An element's sites are numbered in the order in which the structure lists them.", "The remaining notes are on the crystal's structure and ground state.", "r²SCAN puts the magnetic metals Cr, Fe and Co too low in energy beside many of their compounds, so one that has been made can seem unstable, most of all where that element is among its competing phases.", "r²SCAN can give a metal moments that are too large, or that the real one lacks, and can choose the wrong order."], "caution": "The crystal's structure or ground state is in some doubt; see the notes after the results.", "values": {"replaces": "Ru", "site": ["Ru", "3j", 0.5001, 0.4999, 0], "heat_of_solution_from_its_element_eV": -1.03, "chemical_potential_of_the_replaced_atom_for_that_heat_from_its_element_eV": 0.0, "heat_of_solution_at_saturation_eV": 0.4, "change_of_volume_Å3_per_solute_atom": 0.6}, "structure": {"cell": {"a": 5.368, "c": 4.224}, "sites": [["Co", "1a", 0, 0, 0], ["Ru", "1d", "1/3", "2/3", 0.5], ["Ru", "3j", 0.5001, 0.4999, 0], ["Ru", "3k", 0.838, 0.162, 0.5]], "relaxed_in": "r²SCAN", "starting_structure": "an ordered model of a disordered alloy, made by putting other elements into a structure from the Materials Project or the Crystallography Open Database and relaxing it with the learned potential PET-OMat"}, "ground_state": {"method": "r²SCAN", "program": "dft", "energy_above_hull_meV_per_atom": 77, "magnetic_order": "antiferromagnetic"}, "notes_on_the_results": {"notes": ["Its heat of solution on Ru2 is −1.03 eV, counted from fcc Al (space group Fm-3m), so dissolving it gives off heat. That is for the growth of the host that favours the solute most, with a chemical potential, counted from the element at 0 K, of 0.00 eV for Ru, in equilibrium with elemental Co. It would be −1.00 eV on Ru2, −0.99 eV on Ru3, −0.98 eV on Co, −0.97 eV on Ru3 and −0.78 eV on Ru1, in the growth that favours each. At saturation the heat on Ru2 is 0.40 eV, with chemical potentials, counted from the elements at 0 K, of −1.42 eV for Al and 0.00 eV for Ru, in equilibrium with elemental Co and solid RuAl from the Materials Project. The higher that is, the less dissolves. The host lies 77 meV per atom above its competing phases, which set the chemical potentials. Its own atoms' are on average that much higher, and one element's may be several times that, which would shift the heats.", "Relaxing moves the nearest atoms: 10 Ru by 0.02 Å outwards on average; 2 Co by 0.04 Å outwards on average. By the cell's stress and the host's bulk modulus, each atom of Al would swell the crystal by 0.6 Å³, or 5% of a mean atom's volume. The Al itself has next to no moment. The cell has a net moment of 0.16 μB.", "The remaining notes are on the crystal's structure and ground state.", "A non-collinear magnetic order, of which none was calculated, is likely to be lower."]}, "run_times": {"this_property": ["Choice of a supercell: 3 s on 16 vCPUs (AMD EPYC).", "r²SCAN single point, 7 runs (spin-polarised): from 58 s (16 atoms, 768 k-points) to 8.5 min (64 atoms, 192 k-points) on 16 vCPUs (AMD EPYC), summing to 36 min.", "r²SCAN single point, 2 runs (64 atoms, 192 k-points, spin-polarised): 6.4 to 7.4 min each on 32 vCPUs (AMD EPYC).", "r²SCAN relaxation in a fixed cell, 12 runs (64 atoms, 3×3×3 k-mesh, spin-polarised): from 2.3 min to 4.0 min (both of those: 4 steps) on 16 vCPUs (AMD EPYC), summing to 36 min.", "Together these used 27 vCPU-hours.", "Its runs, timed or not, include those on the perfect crystal, but not any shared ones behind its elements' energies and its competing phases."]}}